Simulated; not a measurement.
{"fragment": "W((CH3)3CN)", "formula": "WC4H9N", "face": "tetragonal WSi₂(112)", "about": "Part of a network of reactions for the thermal atomic layer deposition of WSi2 on itself. The slab was cut from the crystal at rev-vdW-DF2's lattice (a = 3.226, c = 7.858 Å), and is 8.4 Å thick, with its lowest 57% of atoms held and Si outermost. In rev-vdW-DF2 it had the lowest surface energy of 19 endings of 9 low-index faces that aren't polar, each in its smallest cell, at chemical potentials midway between those of the film's equilibria with its two neighbouring solids. In rev-vdW-DF2's tests of this slab with Cl, CO and an adatom, a finer k-mesh than the energies' moved an energy of adsorption by up to 0.005 eV (0.3%), a wider cell (where the site was the same) by 0.04 eV (2.4%), and more held layers by 0.09 eV (5.5%), where the percentages are of those energies' mean size. Its outer atoms shift off their symmetric places, in patterns that lie within 0.02 eV a cell of one another. The film is taken to be this form of the crystal, though it may grow in another, or be amorphous.", "method": "Plane-wave PAW DFT. rev-vdW-DF2 made the structures and vibrations, from starts that learned potentials proposed, and r²SCAN+rVV10, optB88-vdW and RPBE are single points on those structures. optB88-vdW is close kin to rev-vdW-DF2, so their agreement shows little, and RPBE has no dispersion, so it binds large fragments too weakly. A star marks what is adsorbed. Each fragment is alone in its cell on a clean face, where a film that grows is crowded and rough. Energies are electronic, with no zero-point energy unless they say so. The slab is W24Si60, with its lowest 48 atoms held, in a cell of 1.24 nm² by 27.5 Å, with a dipole correction. Its k-mesh is 2×2 shifted for structures and 3×3 for energies, which are extrapolated from a Gaussian smearing of 0.2 eV. Each energy had a search for lower electronic states. rev-vdW-DF2's also tested for a magnet, and the other methods have spin only where it found one. Free molecules and solids were relaxed in rev-vdW-DF2 too, in cells and meshes of their own, and each method has one cutoff for them and the slab. Atoms count as bonded within 1.22 times the sum of their covalent radii plus 0.1 Å, and hollows of different stacking aren't told apart. Wavenumbers are with the slab held still, so by the reduced mass the stretch of a bond to one of its atoms is too low, by up to about half where that atom is much the lighter.", "search": "The learned potential PET-MAD relaxed 112 starts, which were made by docking it at random sites. It then tried 96 changes to the lowest. Another learned potential relaxed 144 more starts. DFT relaxed 5 of the proposed structures.", "known_errors": ["Against 9 binding energies of H, O and small molecules on Ru, Rh and Ir, derived from measurements, the mean absolute error was 0.33 eV (29% of the mean size) in rev-vdW-DF2, 0.49 (43%) in r²SCAN+rVV10, 0.33 (29%) in optB88-vdW and 0.29 (25%) in RPBE. In rev-vdW-DF2, all of them were too strong. RPBE's error is mostly that of NH₃ and two alkanes, which it binds too weakly or not at all. In rev-vdW-DF2, 7 differences between them of over 0.2 eV (0.61 on average) were 25% off, and 100% had the right sign. So rev-vdW-DF2 missed our pass mark (0.2 eV and 25%, with differences under 50% off and 85% right in sign). Trends between faces are barely tested. No measured case had a halogen, a precursor or a large ligand, or was on Mo or a compound.", "In all 26 whole reactions that were checked against tabulated enthalpies (of metal halides, carbonyls and RuO₄), all four methods put the way from the gaseous precursor to the film too far uphill, by a mean 1.6 to 1.9 eV a molecule (47% to 57% of the mean size). Their spread doesn't show this error, and how it's shared among the steps is unknown.", "A random 75 early fragments were searched again, about three times as hard and from another seed. In rev-vdW-DF2 that found a state over 0.1 eV lower (3% of a mean formation energy) in 6 of them, by at most 0.8 eV. The larger ones among them had had about 50 to 65 starts on PET-MAD, where later ones have 112."], "formation_energy_eV": {"reaction": "W(solid) + 4 CH4(g) + NH3(g) → W((CH3)3CN)* + 5 H2(g)", "rev-vdW-DF2": 2.31, "r²SCAN+rVV10": 2.67, "optB88-vdW": 2.2, "RPBE": 3.26, "range": "1.06 eV, 41% of their mean size (0.47 eV without RPBE)", "signs": "agree"}, "in_rev-vdW-DF2": {"bonded": "W to 5 Si and 2 W", "bonds_to_the_slab_Å": {"W1–Si(s)": [2.51, 2.53, 2.54, 2.63, 2.67], "W1–W(s)": [3.29, 3.3]}, "own_bonds_Å": {"C2–C6": 1.54, "C6–C7": 1.54, "C6–C11": 1.54, "W1–N15": 1.77, "C6–N15": 1.43}, "bader_charge_e": 0.26, "bader_charges_e": {"W1": 0.89, "C2": 0.03, "C6": 0.41, "C7": 0.03, "C11": 0.03, "N15": -1.1}, "work_function_eV": {"clean": 4.63, "with_it": 4.27}, "d_band_centre_of_the_bonded_atoms_when_clean_eV": -0.31, "largest_move_of_a_slab_atom_Å": 0.28, "wavenumbers_cm-1": "18 32 41 109 111 120 176 185 221 265 274 276 347 349 506 522 553 791 899 899 936 1011 1012 1133 1190 1191 1241 1337 1338 1371 1419 1432 1432 1442 1443 1463 2939 2942 2948 3012 3013 3016 3019 3020 3021", "structure_Å": "W1 0.00 0.00 0.83; C2 0.72 1.17 4.63; H3 1.78 1.13 4.32; H4 0.29 2.12 4.28; H5 0.68 1.15 5.73; C6 -0.05 -0.02 4.04; C7 -1.53 0.04 4.44; H8 -1.98 0.98 4.09; H9 -2.08 -0.80 4.00; H10 -1.63 -0.01 5.54; C11 0.58 -1.35 4.50; H12 0.04 -2.20 4.05; H13 0.54 -1.43 5.59; H14 1.63 -1.41 4.18; N15 0.04 0.05 2.61; Si(s) 0.01 0.04 -1.83; W(s) 2.47 -0.73 -1.20; W(s) -0.76 2.48 -1.20; Si(s) -1.61 -1.61 -0.48; Si(s) 1.59 1.59 -0.28; Si(s) 0.82 -2.27 0.03; Si(s) -2.26 0.81 0.03"}, "run_times": ["a search for a fragment's poses with the learned potential PET-MAD (99 atoms): 631 s on 16 vCPUs (AMD EPYC).", "relaxations with a learned potential, and not DFT (99 atoms): 19 s on one shared H100.", "rev-vdW-DF2 relaxation of a slab, 6 runs (84 to 99 atoms): 26 to 738 s each on 16 vCPUs (AMD EPYC, Intel Xeon).", "rev-vdW-DF2 single point on a slab, with a search for lower electronic states, 3 runs (84 to 99 atoms): 15 to 363 s each on 16 vCPUs (AMD EPYC).", "r²SCAN+rVV10 single point on a slab, with a search for lower electronic states, 2 runs (84 to 99 atoms): 90 to 410 s each on 16 vCPUs (AMD EPYC, Intel Xeon).", "optB88-vdW single point on a slab, with a search for lower electronic states, 2 runs (84 to 99 atoms): 30 to 58 s each on 16 vCPUs (AMD EPYC).", "RPBE single point on a slab, with a search for lower electronic states, 2 runs (84 to 99 atoms): 39 to 42 s each on 16 vCPUs (AMD EPYC, Intel Xeon).", "rev-vdW-DF2 force constants of an adsorbate by finite differences in the DFT code, 3 runs (99 atoms): 484 to 655 s each on 16 vCPUs (AMD EPYC, Intel Xeon)."]}